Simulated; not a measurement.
{"material": "amorphous SrO on monolayer MoSe₂", "family": "amorphous insulators on monolayer channels", "design": {"channel": "MoSe2", "host": "Sr", "guest": null, "share": 0.4, "nitrogen": 0}, "what": "one periodic stack of amorphous SrO and monolayer MoSe₂, with two interfaces", "formula": "Mo12Sr60H8O64Se24", "method": "A stack is periodic, with one perfect trigonal prismatic sheet of 12 formula units between the two faces of a film of the insulator. The film was melted and quenched alone by the learned potential PET-MAD, with every mass set to 25 u, and four hydrogens on each face, which extra anions balance (two H₂O in an oxide). Restraints kept it within 21 Å, the anions apart, and each hydrogen on an anion near its face. That potential, with D3's dispersion, laid the sheet on the film and set the stack's height. Then r²SCAN+rVV10 relaxed its atoms for up to about eight steps at Γ, and r²SCAN at one other k-point lined up the sheet and the film's middle by the potentials at their atoms. The insulator's edges are medians over 6 cells of the glass alone, which PET-MAD quenched and r²SCAN relaxed. They are from PBE0 with 1/ε∞ of exact exchange, in one snapshot of PET-MAD's zero-point and 300 K vibrations. The sheet is cut from the 2H crystal, as r²SCAN+rVV10 relaxes that. Its edges are the free sheet's in HSE06, each moved as spin–orbit coupling moves r²SCAN's. The code is our DFT code, but for the crystal, the spin–orbit shifts and the glass's ε∞, which are VASP's.", "check_against_measurements": {"summary": "This method failed its check, against 20 barriers for holes by photoemission on MoS₂ and WS₂ of one or more layers. A change of insulator was 1.31 eV off (root mean square), where 0.5 was allowed and predicting no change gives 1.28. The values were 1.0 eV off, and the worst, one each of TiO₂ and ZnO, 2.5 eV. Three changes of channel on silica were 0.95 eV off, against 0.57. Six conduction edges by internal photoemission were from 0.4 eV too low to 1.4 eV too high. These figures are from before hydrogen was tethered to the anions in the melt. The channel's gap, which the barrier for electrons subtracts, is unchecked, as are the density, the permittivity and the bonds.", "properties": {}}, "caveats": ["The barriers rest on the dipoles of the film's faces, which the potential and the assumed amount of hydrogen set, and the standard errors leave that out. The potential feels no long-range field, and nothing keeps a film unpolarised. So a stack's barriers are for the film's middle, between faces whose own can differ by 2 eV. An insulator that is grown on a sheet may meet it quite differently, and its screening of the sheet's gap isn't included.", "A stack has a gap if r²SCAN gives it over 0.3 eV at its one k-point. The others are averaged in, and the mean is unsound if they are the majority.", "By our own rule, a cell is partly crystallised if its cations' strongest Bragg peak is over half a perfect crystal's. Glassy ones have 0.15 to 0.4 of it, and some lie between.", "The hybrid's gaps of these glasses can miss those of real films by about 2 eV either way. Silica's is 9.9 eV against a measured 8.9 (Afanas'ev and Stesmans, 2000).", "The quick quench leaves defects in some films, such as molecules of water, or silicon with under four anions."], "caution": "Some of these results are doubtful; see the notes after them.", "this_stack": {"electron_barrier_ev": 2.702, "hole_barrier_ev": -0.376, "r2scan_gap_at_one_k_point_ev": 0.103}, "mean_of_all_stacks": {"electron_barrier_ev": 2.133, "hole_barrier_ev": 0.194, "percent_with_a_gap": 53.333}, "partly_crystallised": false, "strongest_bragg_peak_of_the_cations": 0.211, "closest_pair_across_without_hydrogen": {"atoms": "Se–O", "angstrom": 2.95}, "hydrogens_on_no_anion": 0, "oxygens_with_two_or_more_hydrogens": 0, "quench_ps": 14.1, "structure_from_learned_potential": {"lattice_angstrom": [[11.46, 0.0, 0.0], [-5.73, 9.924, 0.0], [0.0, 0.0, 27.931]], "sites_fractional": [["Mo", 0.1365, 0.6627, 0.0655], ["Se", 0.805, 0.3311, 0.0068], ["Se", 0.807, 0.3325, 0.1245], ["Mo", 0.3051, 0.9988, 0.0662], ["Se", 0.9735, 0.6651, 0.0052], ["Se", 0.9705, 0.6642, 0.1239], ["Mo", 0.1387, 0.1643, 0.0646], ["Se", 0.8067, 0.8318, 0.0053], ["Se", 0.8065, 0.831, 0.1239], ["Mo", 0.3079, 0.4991, 0.0646], ["Se", 0.9725, 0.1639, 0.0052], ["Se", 0.9727, 0.1643, 0.1242], ["Mo", 0.4745, 0.8309, 0.0657], ["Se", 0.1399, 0.4983, 0.0055], ["Se", 0.1385, 0.4956, 0.1226], ["Mo", 0.4738, 0.3321, 0.0649], ["Se", 0.1409, 0.9984, 0.0054], ["Se", 0.1379, 0.9988, 0.1242], ["Mo", 0.6401, 0.6648, 0.0647], ["Se", 0.3063, 0.331, 0.0056], ["Se", 0.3057, 0.3317, 0.1231], ["Mo", 0.8072, 0.998, 0.065], ["Se", 0.4736, 0.6661, 0.0054], ["Se", 0.4739, 0.6643, 0.1244], ["Mo", 0.641, 0.1647, 0.0656], ["Se", 0.3049, 0.831, 0.0087], ["Se", 0.3053, 0.8299, 0.1245], ["Mo", 0.8059, 0.4989, 0.0647], ["Se", 0.4729, 0.1625, 0.0068], ["Se", 0.4746, 0.1652, 0.1243], ["Mo", 0.9729, 0.8315, 0.0645], ["Se", 0.639, 0.4981, 0.0051], ["Se", 0.6402, 0.4987, 0.1241], ["Mo", 0.9719, 0.3297, 0.0648], ["Se", 0.6394, 0.9976, 0.0061], ["Se", 0.6413, 0.9982, 0.1242], ["O", 0.6422, 0.4956, 0.788], ["Sr", 0.1909, 0.5705, 0.232], ["Sr", 0.5684, 0.8514, 0.6605], ["Sr", 0.5075, 0.1811, 0.422], ["Sr", 0.3632, 0.227, 0.2264], ["Sr", 0.5712, 0.4087, 0.5477], ["O", 0.7549, 0.0854, 0.6833], ["O", 0.9912, 0.0145, 0.7764], ["Sr", 0.9359, 0.0553, 0.4638], ["Sr", 0.0935, 0.2954, 0.5518], ["Sr", 0.7886, 0.0481, 0.5812], ["O", 0.3107, 0.996, 0.8119], ["Sr", 0.3496, 0.8062, 0.5428], ["Sr", 0.5609, 0.4754, 0.8687], ["O", 0.0896, 0.4063, 0.2912], ["Sr", 0.8766, 0.5697, 0.6792], ["O", 0.7333, 0.0595, 0.4963], ["O", 0.025, 0.6884, 0.771], ["Sr", 0.4875, 0.7458, 0.8651], ["O", 0.7588, 0.6088, 0.3656], ["O", 0.9869, 0.0328, 0.5461], ["O", 0.061, 0.559, 0.652], ["Sr", 0.4712, 0.9705, 0.2271], ["O", 0.2544, 0.9614, 0.2335], ["Sr", 0.574, 0.1238, 0.5414], ["Sr", 0.1619, 0.5516, 0.4509], ["Sr", 0.4002, 0.5556, 0.5113], ["O", 0.3082, 0.4931, 0.3947], ["O", 0.815, 0.9075, 0.2582], ["Sr", 0.222, 0.0513, 0.5257], ["O", 0.4706, 0.2064, 0.5978], ["Sr", 0.2597, 0.863, 0.4307], ["Sr", 0.6195, 0.1897, 0.6582], ["O", 0.8721, 0.1245, 0.3479], ["O", 0.7879, 0.5972, 0.5925], ["Sr", 0.1555, 0.5975, 0.7361], ["Sr", 0.1847, 0.1204, 0.8487], ["O", 0.163, 0.8408, 0.5721], ["O", 0.7693, 0.8581, 0.6197], ["O", 0.0119, 0.5023, 0.8605], ["O", 0.3899, 0.7435, 0.4634], ["Sr", 0.9735, 0.3488, 0.3697], ["O", 0.6504, 0.7602, 0.7263], ["O", 0.9135, 0.7795, 0.6944], ["Sr", 0.6097, 0.3979, 0.3134], ["O", 0.7856, 0.5925, 0.2552], ["Sr", 0.1624, 0.4179, 0.8343], ["O", 0.4085, 0.4532, 0.6824], ["O", 0.1399, 0.0128, 0.4421], ["Sr", 0.7372, 0.7489, 0.5371], ["O", 0.393, 0.0086, 0.4906], ["O", 0.4496, 0.0704, 0.713], ["Sr", 0.8431, 0.4666, 0.7971], ["O", 0.9955, 0.1979, 0.87], ["Sr", 0.4388, 0.8936, 0.7648], ["O", 0.64, 0.3083, 0.4888], ["O", 0.6944, 0.265, 0.8386], ["Sr", 0.7835, 0.1729, 0.7698], ["O", 0.0657, 0.6872, 0.238], ["O", 0.4043, 0.2272, 0.8952], ["O", 0.3945, 0.7443, 0.2586], ["O", 0.458, 0.4508, 0.267], ["O", 0.3653, 0.5037, 0.8907], ["Sr", 0.5977, 0.9119, 0.4323], ["O", 0.009, 0.8726, 0.8687], ["Sr", 0.3122, 0.9356, 0.6457], ["O", 0.1649, 0.0494, 0.6693], ["Sr", 0.5885, 0.7023, 0.2628], ["Sr", 0.9571, 0.6313, 0.3198], ["Sr", 0.4931, 0.254, 0.7677], ["O", 0.9644, 0.5747, 0.4766], ["Sr", 0.2795, 0.5537, 0.6329], ["O", 0.306, 0.3078, 0.5254], ["Sr", 0.5683, 0.6159, 0.4013], ["Sr", 0.2566, 0.282, 0.436], ["Sr", 0.1403, 0.7477, 0.8505], ["O", 0.6288, 0.9759, 0.8241], ["O", 0.0457, 0.303, 0.4553], ["O", 0.4371, 0.9694, 0.3758], ["Sr", 0.1296, 0.9229, 0.7439], ["O", 0.3269, 0.654, 0.799], ["Sr", 0.1557, 0.2418, 0.7275], ["Sr", 0.8411, 0.9682, 0.85], ["O", 0.3534, 0.8405, 0.8987], ["Sr", 0.8722, 0.2996, 0.8966], ["O", 0.0311, 0.862, 0.333], ["Sr", 0.0067, 0.8883, 0.2457], ["O", 0.5156, 0.96, 0.601], ["Sr", 0.647, 0.1006, 0.3266], ["O", 0.1266, 0.3058, 0.6365], ["O", 0.6776, 0.7173, 0.8556], ["Sr", 0.9938, 0.8832, 0.6147], ["O", 0.1627, 0.1475, 0.2721], ["Sr", 0.2714, 0.0467, 0.3259], ["Sr", 0.9402, 0.3195, 0.6637], ["Sr", 0.494, 0.0738, 0.8701], ["O", 0.5844, 0.7897, 0.3495], ["O", 0.7571, 0.3488, 0.7189], ["Sr", 0.8497, 0.3074, 0.4911], ["Sr", 0.6414, 0.6275, 0.6512], ["Sr", 0.9622, 0.7886, 0.4175], ["O", 0.7355, 0.3105, 0.3776], ["O", 0.3435, 0.7598, 0.6889], ["O", 0.7822, 0.8371, 0.4371], ["Sr", 0.9559, 0.1658, 0.2642], ["O", 0.3989, 0.2731, 0.372], ["Sr", 0.8061, 0.7303, 0.7827], ["Sr", 0.2748, 0.3653, 0.3194], ["Sr", 0.3116, 0.2597, 0.6304], ["Sr", 0.7548, 0.4906, 0.4372], ["O", 0.7057, 0.0614, 0.2458], ["O", 0.1975, 0.5485, 0.5456], ["O", 0.5059, 0.644, 0.5844], ["O", 0.5005, 0.1672, 0.2768], ["Sr", 0.4636, 0.5555, 0.7595], ["Sr", 0.3478, 0.716, 0.3455], ["O", 0.8577, 0.2879, 0.5766], ["Sr", 0.0025, 0.589, 0.5659], ["Sr", 0.8612, 0.9537, 0.7017], ["O", 0.3119, 0.31, 0.7925], ["O", 0.6038, 0.5625, 0.4827], ["Sr", 0.8286, 0.8981, 0.3444], ["O", 0.1216, 0.6564, 0.3803], ["O", 0.032, 0.3493, 0.7512], ["H", 0.7506, 0.556, 0.2241], ["H", 0.7324, 0.9901, 0.2474], ["H", 0.2031, 0.8655, 0.2265], ["H", 0.9741, 0.6368, 0.2261], ["H", 0.3892, 0.2282, 0.9289], ["H", 0.3349, 0.4675, 0.9221], ["H", 0.3326, 0.8158, 0.9317], ["H", 0.9602, 0.8292, 0.8974]]}, "structure_after_r2scan": {"lattice_angstrom": [[11.46, 0.0, 0.0], [-5.73, 9.924, 0.0], [0.0, 0.0, 27.931]], "sites_fractional": [["Mo", 0.0751, 0.6, 0.0656], ["Se", 0.744, 0.2681, 0.0052], ["Se", 0.7447, 0.2687, 0.1242], ["Mo", 0.2435, 0.9356, 0.0651], ["Se", 0.9117, 0.6017, 0.0048], ["Se", 0.9087, 0.6007, 0.1246], ["Mo", 0.0764, 0.1013, 0.0639], ["Se", 0.7445, 0.7683, 0.0049], ["Se", 0.7451, 0.768, 0.1249], ["Mo", 0.2459, 0.4367, 0.0644], ["Se", 0.9101, 0.1004, 0.0044], ["Se", 0.9118, 0.1011, 0.1247], ["Mo", 0.4112, 0.7682, 0.0653], ["Se", 0.0779, 0.4355, 0.0052], ["Se", 0.077, 0.4324, 0.124], ["Mo", 0.4124, 0.2694, 0.0636], ["Se", 0.0777, 0.9346, 0.0047], ["Se", 0.0761, 0.9352, 0.1236], ["Mo", 0.5781, 0.6027, 0.0649], ["Se", 0.2438, 0.2692, 0.0045], ["Se", 0.2441, 0.2683, 0.1229], ["Mo", 0.7462, 0.9348, 0.0651], ["Se", 0.4126, 0.6045, 0.0056], ["Se", 0.4114, 0.602, 0.1249], ["Mo", 0.5795, 0.1016, 0.0643], ["Se", 0.2411, 0.7659, 0.0073], ["Se", 0.2442, 0.7692, 0.1246], ["Mo", 0.7447, 0.4356, 0.0642], ["Se", 0.411, 0.0992, 0.0052], ["Se", 0.4135, 0.1035, 0.1228], ["Mo", 0.9104, 0.7677, 0.0645], ["Se", 0.5788, 0.4376, 0.0045], ["Se", 0.5785, 0.4353, 0.1239], ["Mo", 0.9105, 0.2663, 0.0646], ["Se", 0.5788, 0.9334, 0.0053], ["Se", 0.5794, 0.9349, 0.1241], ["O", 0.6693, 0.5137, 0.7895], ["Sr", 0.187, 0.5908, 0.2291], ["Sr", 0.5944, 0.8906, 0.6685], ["Sr", 0.5221, 0.2006, 0.4228], ["Sr", 0.3835, 0.2502, 0.2248], ["Sr", 0.586, 0.4251, 0.5478], ["O", 0.7923, 0.1142, 0.6793], ["O", 0.0189, 0.0382, 0.7785], ["Sr", 0.9507, 0.0719, 0.467], ["Sr", 0.1211, 0.3177, 0.5544], ["Sr", 0.8061, 0.0611, 0.5829], ["O", 0.3094, 0.9941, 0.8129], ["Sr", 0.3604, 0.8261, 0.5402], ["Sr", 0.5477, 0.4687, 0.8639], ["O", 0.1029, 0.4268, 0.2885], ["Sr", 0.9068, 0.5944, 0.6816], ["O", 0.7506, 0.0769, 0.4971], ["O", 0.0409, 0.698, 0.7729], ["Sr", 0.4945, 0.7599, 0.8719], ["O", 0.7756, 0.6257, 0.3657], ["O", 0.0098, 0.0541, 0.5497], ["O", 0.0885, 0.5786, 0.6534], ["Sr", 0.4723, 0.9831, 0.2282], ["O", 0.2654, 0.9893, 0.213], ["Sr", 0.5897, 0.1345, 0.5394], ["Sr", 0.1801, 0.5667, 0.4506], ["Sr", 0.4255, 0.574, 0.5104], ["O", 0.3244, 0.513, 0.3918], ["O", 0.8275, 0.9206, 0.251], ["Sr", 0.2409, 0.0725, 0.5251], ["O", 0.4906, 0.2162, 0.5989], ["Sr", 0.2703, 0.878, 0.4295], ["Sr", 0.6689, 0.2284, 0.6506], ["O", 0.8821, 0.1466, 0.3394], ["O", 0.8157, 0.6149, 0.5976], ["Sr", 0.1754, 0.6119, 0.7387], ["Sr", 0.1941, 0.1273, 0.8495], ["O", 0.1862, 0.8659, 0.5766], ["O", 0.7829, 0.8702, 0.6233], ["O", 0.0288, 0.5168, 0.8655], ["O", 0.4082, 0.7603, 0.4614], ["Sr", 0.9839, 0.3655, 0.3683], ["O", 0.673, 0.7852, 0.7297], ["O", 0.9368, 0.8034, 0.6975], ["Sr", 0.6247, 0.412, 0.3156], ["O", 0.8045, 0.5493, 0.2534], ["Sr", 0.1786, 0.4313, 0.8374], ["O", 0.4549, 0.4395, 0.6974], ["O", 0.1562, 0.0318, 0.4409], ["Sr", 0.7572, 0.7534, 0.5458], ["O", 0.4065, 0.0243, 0.489], ["O", 0.5241, 0.0934, 0.715], ["Sr", 0.864, 0.4772, 0.7998], ["O", 0.0148, 0.2063, 0.8766], ["Sr", 0.441, 0.9036, 0.7695], ["O", 0.6602, 0.3246, 0.489], ["O", 0.7199, 0.2765, 0.8418], ["Sr", 0.7598, 0.1785, 0.7629], ["O", 0.0684, 0.7162, 0.2316], ["O", 0.4118, 0.2354, 0.8999], ["O", 0.3938, 0.7577, 0.2568], ["O", 0.4808, 0.4736, 0.264], ["O", 0.3751, 0.5191, 0.8982], ["Sr", 0.6146, 0.9358, 0.4315], ["O", 0.0016, 0.8705, 0.8657], ["Sr", 0.3532, 0.9755, 0.6466], ["O", 0.2065, 0.0795, 0.6742], ["Sr", 0.5917, 0.7251, 0.2604], ["Sr", 0.971, 0.651, 0.3185], ["Sr", 0.5247, 0.3066, 0.7486], ["O", 0.9843, 0.5835, 0.4806], ["Sr", 0.3055, 0.5903, 0.6304], ["O", 0.3261, 0.3253, 0.5203], ["Sr", 0.5906, 0.643, 0.4008], ["Sr", 0.2668, 0.2978, 0.4332], ["Sr", 0.153, 0.7621, 0.8536], ["O", 0.6329, 0.9863, 0.8258], ["O", 0.0585, 0.3173, 0.4542], ["O", 0.4487, 0.9884, 0.3748], ["Sr", 0.1439, 0.9346, 0.7455], ["O", 0.3403, 0.6681, 0.8046], ["Sr", 0.1904, 0.2661, 0.7324], ["Sr", 0.8492, 0.9881, 0.8461], ["O", 0.3721, 0.8719, 0.9043], ["Sr", 0.8883, 0.3111, 0.8995], ["O", 0.0469, 0.8857, 0.331], ["Sr", 0.0361, 0.9247, 0.2459], ["O", 0.5351, 0.9636, 0.5982], ["Sr", 0.6565, 0.1168, 0.3242], ["O", 0.1732, 0.3475, 0.6389], ["O", 0.6772, 0.7271, 0.8529], ["Sr", 0.0236, 0.9119, 0.6186], ["O", 0.1809, 0.1703, 0.2698], ["Sr", 0.2889, 0.0728, 0.3295], ["Sr", 0.9779, 0.3414, 0.6666], ["Sr", 0.5047, 0.0947, 0.8671], ["O", 0.5959, 0.807, 0.3435], ["O", 0.7769, 0.3745, 0.7178], ["Sr", 0.8716, 0.3268, 0.4951], ["Sr", 0.6659, 0.644, 0.6574], ["Sr", 0.9727, 0.8146, 0.4138], ["O", 0.744, 0.3233, 0.3755], ["O", 0.3644, 0.7779, 0.6923], ["O", 0.7984, 0.871, 0.4274], ["Sr", 0.9677, 0.1891, 0.26], ["O", 0.4125, 0.2912, 0.3704], ["Sr", 0.8308, 0.7455, 0.7866], ["Sr", 0.2928, 0.3904, 0.316], ["Sr", 0.3467, 0.2919, 0.6319], ["Sr", 0.7794, 0.5093, 0.4381], ["O", 0.7119, 0.0751, 0.2396], ["O", 0.2257, 0.5718, 0.5463], ["O", 0.5243, 0.6075, 0.587], ["O", 0.4987, 0.173, 0.2769], ["Sr", 0.4931, 0.5899, 0.766], ["Sr", 0.3576, 0.7289, 0.346], ["O", 0.8805, 0.3037, 0.5806], ["Sr", 0.0236, 0.609, 0.5683], ["Sr", 0.8835, 0.9751, 0.705], ["O", 0.3398, 0.3398, 0.8023], ["O", 0.6362, 0.5891, 0.4821], ["Sr", 0.8392, 0.9213, 0.3395], ["O", 0.1301, 0.6685, 0.3798], ["O", 0.0569, 0.3687, 0.7542], ["H", 0.7407, 0.5315, 0.2282], ["H", 0.7416, 0.0068, 0.24], ["H", 0.211, 0.8925, 0.2081], ["H", 0.9716, 0.6517, 0.2272], ["H", 0.3957, 0.2388, 0.9335], ["H", 0.3271, 0.4522, 0.9225], ["H", 0.342, 0.8454, 0.9366], ["H", 0.9368, 0.8183, 0.8902]]}, "definitions": "The barrier for holes is the channel's valence edge less the insulator's, and that for electrons is the insulator's conduction edge less the channel's. By our own rule, the glass's valence edge passes over one filled level for every 20 anions, which in oxides usually puts it 0.2 to 0.7 eV under the highest, and with nitrogen can put it further. Its conduction edge passes over up to as many empty levels that are spread over fewer than ten atoms.", "notes_on_the_results": {"caveats": ["Half or more of this design's stacks partly crystallised, so its mean barriers aren't those of a wholly amorphous insulator."]}, "run_times": ["r²SCAN and HSE06 on the channel in our DFT code, 2 runs (3 to 12 atoms): 10 to 58 s each on 16 vCPUs (AMD EPYC).", "melt, quench and vibrations of the glass with PET-MAD, 6 runs (100 atoms): 852 to 1,405 s each on 4 vCPUs (AMD EPYC, Intel Xeon).", "r²SCAN relaxation of the glass in our DFT code, 6 runs (100 atoms): 129 to 1,080 s each on 16 vCPUs (AMD EPYC, Intel Xeon).", "levels of the glass in our DFT code, once with HSE06 and twice with dielectric-dependent PBE0, 6 runs (100 atoms): 289 to 394 s each on 16 vCPUs (AMD EPYC, Intel Xeon).", "melt and quench of the film with PET-MAD, 16 runs (132 atoms): 1,066 to 2,037 s each on 4 vCPUs (AMD EPYC, Intel Xeon).", "relaxation of the sheet on the film with PET-MAD and D3, 16 runs (168 atoms): 141 to 569 s each on 4 vCPUs (AMD EPYC, Intel Xeon).", "r²SCAN+rVV10 relaxation of the stack in our DFT code, 15 runs (168 atoms): 93 to 195 s each on 16 vCPUs (AMD EPYC, Intel Xeon).", "r²SCAN+rVV10 relaxation of the stack in our DFT code, with no result as it stopped with an error, 2 runs: 279 to 289 s each on 16 vCPUs (AMD EPYC, Intel Xeon)."]}